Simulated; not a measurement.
{"material": "amorphous Ge₄₅Ga₁₇Se₂₆Te₁₂", "nominal_atomic_percent": {"Ga": 17.0, "Ge": 45.0, "Se": 26.0, "Te": 12.0}, "how_its_cells_were_made": "A learned potential (a NEP) cooled 6 melts of about 100 atoms (starting temperature 1200 K) at 0.7 K/ps, under 0.3 GPa, and another, PET-MAD, annealed them. VASP, in r²SCAN+rVV10 without spin, then relaxed each glass's atoms and volume at 0 K. The melts were cooled under a load, which was chosen to bring six trial glasses near their measured densities. So fast a quench leaves more disorder than a real glass has, and the composition may really crystallise or unmix.", "cell": "Number 3 of 6. One cell's values scatter about the glass's.", "atoms_in_the_cell": {"Ga": 16, "Ge": 44, "Se": 25, "Te": 12}, "structure": {"method": "A learned potential's quench, last relaxed in r²SCAN+rVV10 by our DFT code.", "cubic_cell_side_angstrom": 13.698, "positions_angstrom": {"Ga": [[2.23, 0.76, 12.16], [11.61, 8.3, 7.01], [9.08, 11.12, 10.67], [1.16, 11.44, 0.24], [13.37, 10.95, 6.95], [10.24, 5.19, 11.76], [1.27, 5.43, 1.72], [6.08, 12.49, 13.05], [5.62, 2.75, 12.2], [3.58, 12.92, 6.86], [9.31, 0.3, 13.18], [3.72, 3.07, 8.85], [12.55, 1.88, 13.52], [11.72, 2.27, 10.21], [3.37, 10.82, 10.76], [11.25, 7.35, 3.34]], "Ge": [[10.45, 5.03, 2.77], [6.69, 4.48, 5.25], [6.89, 11.53, 5.59], [11.57, 5.92, 7.96], [10.16, 9.49, 0.1], [7.44, 0.23, 5.55], [3.27, 3.84, 1.38], [4.66, 10.57, 12.83], [6.85, 2.21, 2.19], [6.86, 10.43, 7.87], [0.48, 5.88, 11.33], [1.31, 7.94, 2.15], [9.86, 1.81, 7.15], [9.69, 4.28, 8.01], [12.46, 2.13, 3.77], [4.61, 11.9, 4.85], [2.7, 7.16, 10.73], [0.55, 1.13, 7.39], [9.94, 10.9, 2.18], [4.47, 1.73, 2.84], [7.99, 0.35, 8.04], [6.18, 5.32, 9.87], [5.05, 6.83, 11.65], [8.4, 10.17, 4.08], [4.54, 12.9, 2.55], [3.38, 9.18, 2.51], [5.26, 7.8, 1.87], [9.82, 13.37, 1.83], [13.53, 12.59, 1.93], [8.19, 8.41, 12.78], [0.05, 3.74, 10.15], [12.23, 10.87, 3.12], [5.81, 8.49, 13.33], [3.38, 11.19, 1.14], [5.73, 7.76, 5.62], [8.63, 1.05, 3.51], [4.83, 5.47, 2.49], [10.26, 2.36, 4.78], [11.99, 7.89, 0.8], [13.65, 0.47, 5.09], [12.0, 0.76, 1.84], [13.24, 8.68, 3.7], [13.28, 5.84, 13.65], [5.72, 1.97, 5.07]], "Se": [[7.83, 13.12, 11.48], [0.5, 9.02, 0.04], [1.19, 2.16, 0.04], [1.36, 12.43, 7.87], [11.55, 4.13, 13.55], [11.5, 0.52, 11.86], [8.35, 6.04, 12.95], [4.22, 4.69, 12.73], [4.48, 0.79, 13.06], [10.98, 11.0, 12.17], [0.2, 8.71, 6.05], [4.29, 5.77, 4.85], [9.81, 8.42, 5.29], [7.14, 4.61, 2.7], [9.52, 3.33, 10.36], [8.04, 9.0, 10.5], [7.1, 8.05, 3.45], [9.03, 11.72, 8.27], [6.78, 12.5, 1.69], [9.67, 4.65, 5.13], [11.81, 0.79, 8.25], [1.86, 2.04, 10.05], [1.36, 12.26, 11.6], [1.47, 13.03, 3.67], [2.39, 9.12, 9.4]], "Te": [[7.84, 6.17, 7.97], [4.99, 12.26, 9.05], [3.56, 9.48, 5.09], [7.95, 2.62, 13.5], [11.81, 6.87, 10.49], [0.12, 4.59, 7.64], [12.05, 10.0, 8.93], [3.72, 5.71, 8.58], [11.72, 12.26, 5.31], [6.07, 2.35, 9.67], [3.42, 1.93, 6.45], [13.18, 4.69, 3.68]]}}, "density": {"method": "The volume that VASP's r²SCAN+rVV10 gave after the learned potential's quench.", "known_error": "It was about 4% under the measured density in 32 chalcogenide glasses and films.", "g_per_cm3": 5.05}, "thermal_conductivity": {"method": "Calculated by the harmonic theory of Allen and Feldman, in r²SCAN+rVV10 without spin, by our plane-wave PAW DFT code. That relaxed the cell's atoms again at its volume, to 0.003 eV/Å, and found its force constants by perturbation theory, at 420 eV and Γ. They were interpolated to 4×4×4 wavevectors, with the long-ranged forces of the Born charges. A mode's diffusivity sums its couplings to the others by the heat flux, and we gave that sum's delta function a Gaussian's standard deviation of 0.49 meV, which is four spacings of the lower half of the modes. The modes have Bose–Einstein statistics, and the structure is frozen at every temperature. Anharmonicity, the long free paths of sound waves, any electrons' heat and a film's interfaces are left out.", "known_error": "It usually reads low, and it failed its check on changes. For about 35 chalcogenide glasses and films at room temperature, it gave a median of about 0.75 of the measured value, and 0.6 to 1.15 for eight in ten. Most bulk selenides read about 0.7, as did Ge₂Sb₂Te₅, the best-measured film, while one laboratory's films and two Te-rich glasses mostly read high. It followed the changes among bulk Ge–Ga–Se glasses, but among like tellurides it did worse than assuming none. Other temperatures are unchecked, and many such glasses soften or crystallise below 600 K.", "at_300_k_w_per_m_k": 0.222, "along_x_y_and_z_at_300_k_w_per_m_k": [0.217, 0.241, 0.208], "by_temperature_w_per_m_k": {"100 K": 0.192, "150 K": 0.209, "200 K": 0.216, "250 K": 0.22, "300 K": 0.222, "400 K": 0.224, "500 K": 0.225, "600 K": 0.226}}, "dielectric_response": {"method": "Perturbation theory in r²SCAN+rVV10 by our DFT code, on one shifted k-point, with the ions' part from the harmonic modes at Γ. One soft mode can dominate that part in a cell.", "known_error": "These weren't checked against measurements, and defect levels in a quenched cell's gap can inflate them. In 99 chalcogenide cells the electronic constant was a median 6% above that of a method in VASP, and the static one 9%. In this cell, the program warned that the k-points may be too few for this response.", "electronic_dielectric_constant": 15.0, "static_dielectric_constant": 21.4, "mean_born_charges_e": {"Ga": 2.39, "Ge": 0.85, "Se": -2.2, "Te": -1.73}}, "run_times": ["r²SCAN+rVV10 relaxation, perturbation theory with a field and Allen–Feldman sums in our DFT code (97 atoms): 2,791 s on 16 vCPUs (AMD EPYC)."]}